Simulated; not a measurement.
{"formula": "Ba3La3YSe8", "space_group": "R-3m", "property": "band gap", "method": {"name": "HSE06, without phonons or spin–orbit coupling", "program": "dft", "known_error": "In our tests HSE06 closed several narrow gaps, of up to 0.3 eV, and an optical one of 0.75 eV. A zero can also be false where the real crystal has a lower symmetry."}, "notes": ["The calculation keeps the crystal's symmetry, so it could miss a gap that needs orbitals or charges to order, or atoms to pair."], "structure": {"cell": {"a": 8.695, "c": 22.524}, "sites": [["Ba", "9d", 0.5, 0, 0.5], ["La", "9e", 0.5, 0, 0], ["Y", "3a", 0, 0, 0], ["Se", "6c", 0, 0, 0.257], ["Se", "18h", 0.1604, 0.8396, 0.0724]], "relaxed_in": "r²SCAN+rVV10", "starting_structure": "a calculated one from the Alexandria database"}, "values": {"band_gap_eV": 0.0}, "ground_state": {"method": "r²SCAN+rVV10", "program": "dft", "energy_above_hull_meV_per_atom": 48, "band_gap_eV": 0.0, "magnetic_order": "none"}, "notes_on_the_results": {"notes": ["The remaining notes are on the crystal's structure and ground state.", "The ground state's Fermi level lies about 0.8 eV above a gap of about 1.9 eV, with 2 electrons between them for every 15 atoms."]}, "run_times": {"this_property": ["HSE06 single point with band energies (15 atoms, 3×3×3 k-mesh, bands at 4 k-points): 43 s on 16 vCPUs (AMD EPYC)."]}}